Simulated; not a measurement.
{"material": "amorphous SiO₂/largely crystalline HfO₂ with an oxide layer of 50% Ga and 50% Ti", "family": "dipole layers between amorphous silica and largely crystalline hafnia", "design": {"dopant": "Ga", "codopant": "Ti", "share": 50}, "added_cations_1e14_per_cm2": {"Ga": 3.63, "Ti": 3.63}, "method": "Learned potentials made this structure. NEP89 quenched the two films, and PET-MAD relaxed them, and then, with every mass set to 25 u, melted the middle of the stack at 5000 K, held it at 3200 K for 4.5 ps, cooled it to 1400 K in 9 ps and then to 100 K, and relaxed it. r²SCAN at 500 eV (PAW, Γ point, dipole correction) then relaxed it for up to 12 steps, towards 0.12 eV/Å. Atoms tagged 0 stayed where the potentials put them, and those tagged 2 moved as one body. The undoped stacks' and crystalline oxides' values were calculated beforehand in the DFT code, with the same PAW files. A threshold shift is the vacuum step of a blank, which is the same stack with a layer of HfO₂, less this stack's.", "check_against_measurements": "This method missed its check: for six elements, differences between mean shifts were 0.32 V off, where 0.25 was allowed and predicting no change gives 0.44. That supports a large change's direction, and not its size. The other quantities are unchecked. No measured shift was compared for Ga. Measured with Ti alone, in other stacks: about +0.25 V for 1 nm of its oxide (Maeng et al., Applied Physics Letters 96, 082905, 2010).", "limits": "There is no silicon channel, gate metal or fixed charge, and the layer was put at the interface by hand. The potentials have no explicit long-range electrostatics. PET-MAD's energies favour large dipoles more than r²SCAN's do, so it probably exaggerates differences between layers. The slab's free faces can set its gap. The melt's height is fixed by an assumed volume for each oxide, which the added thickness mostly repeats.", "note": "This is one small glass. Its step scatters from glass to glass by 0.6 to 1.2 V, depending on the layer, so only the mean of many is a prediction. A state's shares are as the DFT code divides it among the atoms, and another division would give other shares.", "zero_of_the_shifts": "The blank only adds HfO₂ to HfO₂, which should shift nothing, yet its vacuum step lies 0.26 ± 0.05 V from that of the stack with no layer, for an unknown cause. So the zero of these shifts is unsure by about that much, and those from the blank were mostly more negative than the measured ones.", "threshold_shift_of_all_cells_V": {"mean": 0.102, "standard_error": 0.063, "cells": 127, "mean_from_the_stack_with_no_layer": 0.364}, "r2SCAN": {"vacuum_step_hafnia_less_silica_eV": -2.053, "slab_gap_eV": 3.705, "highest_filled_state_shares": {"O": 0.96, "Si": 0.02, "Hf": 0.02, "Ti": 0.0, "Ga": 0.01}, "lowest_empty_state_shares": {"O": 0.24, "Si": 0.01, "Hf": 0.06, "Ti": 0.7, "Ga": 0.0}, "threshold_shift_V": 1.137, "largest_force_left_eV_per_angstrom": 0.111, "dopants": {"Ga": {"effective_coordination_number": 4.29, "oxygen_bond_angstrom": 1.878, "share_of_its_oxygens_on_Si": 0.5, "share_of_its_oxygens_on_Hf": 0.56}, "Ti": {"effective_coordination_number": 3.93, "oxygen_bond_angstrom": 1.827, "share_of_its_oxygens_on_Si": 0.5, "share_of_its_oxygens_on_Hf": 0.36}}, "Si_O_Si_bridges": 40, "oxygens_on_one_Si": 16, "O_O_bonds": 0}, "structure_from_the_learned_potentials": {"cell_angstrom": [10.5, 10.5, 29.0], "elements": "O O O O O O O O O O Si O O Si O Si O Si Si Si O O Si O Si Si O O O O O O O O O Si Si Si Si O O O O Si Si Si Si O O O O O O Si O Si Si Si O Si Si O O O Si O O O O O O O O O Hf O O Hf O O O O Hf Hf O Hf Hf O O O O O O O Hf Hf Hf O O O Hf O O O O Hf O O O O O Hf Hf O O O O Hf O O O Hf Hf O O Hf Hf O O O Hf O Hf O O Hf Hf O Hf O Hf O O O O O Ti O O Ga Ga O O O Ga O O Ti O Ga O O Ti O O Ti", "tags": "1111110101100110011011001100011111101000000011001010110101000101010000002122121222221111211211111221122111122212122222112121221122222111112122111111111111111111111111", "positions_angstrom": [[1.118, 6.396, 15.257], [5.454, 3.421, 14.624], [9.996, 10.436, 11.077], [1.263, 2.41, 11.603], [10.136, 4.126, 10.486], [0.693, 2.253, 14.869], [4.453, 9.65, 6.831], [2.586, 1.192, 16.512], [8.537, 1.467, 6.382], [8.875, 6.244, 11.395], [3.635, 4.831, 11.448], [7.376, 3.233, 5.069], [0.946, 4.693, 7.071], [2.276, 2.168, 15.269], [5.672, 0.141, 10.623], [6.876, 3.673, 8.993], [5.668, 2.308, 6.594], [6.103, 9.379, 11.508], [1.136, 3.535, 10.45], [7.638, 4.477, 6.11], [7.548, 4.671, 10.02], [6.981, 2.112, 9.457], [7.037, 1.801, 5.855], [3.736, 7.984, 8.89], [9.722, 1.665, 15.258], [0.033, 10.315, 9.542], [4.227, 7.091, 6.483], [0.634, 2.072, 6.663], [2.06, 8.692, 6.964], [9.285, 0.696, 13.982], [4.48, 3.44, 11.561], [4.383, 6.078, 10.75], [7.578, 9.684, 12.126], [3.071, 7.56, 13.708], [7.42, 6.963, 13.653], [10.15, 5.696, 7.095], [7.652, 7.923, 14.965], [1.544, 3.213, 7.4], [5.978, 0.838, 9.242], [6.539, 0.26, 5.478], [0.088, 8.867, 8.797], [5.784, 6.479, 8.46], [7.687, 3.846, 7.608], [4.573, 2.698, 7.72], [8.308, 5.796, 12.88], [4.943, 7.162, 9.678], [0.469, 8.68, 7.215], [9.09, 5.178, 5.97], [5.974, 8.083, 10.537], [5.279, 3.87, 8.635], [4.997, 9.3, 12.681], [10.352, 9.984, 6.439], [2.193, 4.734, 10.729], [7.822, 0.085, 13.486], [9.738, 0.863, 8.57], [10.032, 6.2, 15.246], [5.798, 6.813, 6.853], [9.059, 5.26, 10.091], [4.536, 1.378, 8.676], [9.944, 0.983, 6.969], [3.575, 8.362, 7.301], [6.434, 7.917, 19.766], [6.461, 5.6, 6.024], [9.662, 5.289, 16.552], [6.073, 9.755, 6.694], [9.173, 7.581, 15.444], [9.519, 5.755, 8.588], [6.605, 8.215, 6.542], [3.15, 3.108, 7.06], [6.627, 10.364, 8.11], [1.504, 2.949, 8.988], [10.481, 7.232, 6.698], [4.65, 1.335, 22.113], [4.642, 5.277, 18.272], [1.148, 8.056, 23.503], [1.145, 9.31, 21.92], [4.632, 7.875, 18.001], [6.396, 5.472, 22.402], [6.85, 1.363, 13.374], [1.15, 6.585, 22.115], [6.396, 4.097, 23.873], [8.144, 9.312, 21.92], [9.897, 5.473, 22.403], [4.649, 2.805, 23.504], [1.176, 7.687, 18.253], [1.066, 3.656, 19.805], [1.157, 8.938, 19.899], [9.952, 5.157, 20.273], [8.147, 6.588, 22.113], [7.749, 2.772, 17.954], [6.539, 7.798, 16.215], [1.15, 4.059, 21.923], [6.346, 5.198, 20.291], [6.295, 10.429, 20.248], [2.896, 6.468, 18.609], [9.971, 6.387, 18.632], [6.457, 1.196, 18.464], [2.899, 1.657, 23.93], [2.897, 4.098, 23.881], [7.467, 9.473, 14.617], [7.979, 3.817, 19.848], [9.893, 1.658, 23.93], [2.899, 6.908, 23.931], [8.365, 7.711, 18.182], [10.186, 10.384, 20.029], [4.705, 4.195, 16.409], [8.186, 0.179, 18.634], [6.397, 9.348, 23.878], [8.148, 1.34, 22.104], [4.648, 6.587, 22.111], [2.991, 7.87, 20.068], [9.895, 0.222, 22.404], [4.706, 3.926, 19.834], [6.396, 6.906, 23.93], [9.897, 6.908, 23.929], [4.653, 9.311, 21.918], [4.644, 4.06, 21.922], [2.897, 0.222, 22.403], [9.921, 7.834, 20.151], [1.26, 5.118, 18.406], [1.146, 1.335, 22.12], [4.7, 9.042, 19.805], [4.649, 8.056, 23.502], [8.143, 5.28, 18.475], [2.898, 9.349, 23.872], [8.147, 2.806, 23.499], [8.213, 9.031, 19.772], [6.299, 2.619, 20.033], [8.147, 4.064, 21.917], [6.402, 1.655, 23.927], [8.146, 8.057, 23.504], [9.896, 4.1, 23.874], [6.4, 0.22, 22.402], [2.997, 2.771, 19.942], [9.67, 2.678, 19.828], [3.007, 1.355, 18.453], [6.552, 6.657, 18.048], [4.604, 10.421, 18.285], [1.147, 2.808, 23.507], [1.596, 0.219, 9.92], [2.898, 5.47, 22.407], [9.892, 9.35, 23.875], [3.001, 5.282, 20.278], [4.061, 9.545, 15.375], [2.036, 10.019, 12.812], [3.137, 1.729, 13.941], [5.276, 9.377, 16.622], [3.846, 6.017, 15.985], [2.732, 10.431, 20.035], [9.824, 1.22, 18.573], [8.185, 4.112, 16.729], [2.857, 3.672, 15.622], [8.557, 2.924, 15.234], [9.613, 5.548, 13.835], [4.167, 3.063, 13.32], [9.765, 1.042, 16.712], [7.493, 4.421, 12.819], [1.147, 0.579, 11.646], [1.099, 1.972, 18.574], [7.166, 3.049, 13.923], [6.589, 5.04, 16.499], [4.68, 2.668, 17.917], [3.487, 9.307, 13.635], [3.316, 4.925, 13.105], [6.314, 0.296, 16.622], [2.756, 6.037, 14.57]]}, "structure_after_r2SCAN": {"cell_angstrom": [10.5, 10.5, 29.0], "elements": "O O O O O O O O O O Si O O Si O Si O Si Si Si O O Si O Si Si O O O O O O O O O Si Si Si Si O O O O Si Si Si Si O O O O O O Si O Si Si Si O Si Si O O O Si O O O O O O O O O Hf O O Hf O O O O Hf Hf O Hf Hf O O O O O O O Hf Hf Hf O O O Hf O O O O Hf O O O O O Hf Hf O O O O Hf O O O Hf Hf O O Hf Hf O O O Hf O Hf O O Hf Hf O Hf O Hf O O O O O Ti O O Ga Ga O O O Ga O O Ti O Ga O O Ti O O Ti", "tags": "1111110101100110011011001100011111101000000011001010110101000101010000002122121222221111211211111221122111122212122222112121221122222111112122111111111111111111111111", "positions_angstrom": [[1.276, 6.391, 15.146], [5.626, 3.364, 14.501], [10.111, 10.433, 11.079], [1.309, 2.385, 11.582], [10.151, 4.112, 10.499], [0.874, 2.299, 14.75], [4.453, 9.65, 6.831], [2.766, 1.178, 16.359], [8.537, 1.467, 6.382], [8.938, 6.294, 11.31], [3.695, 4.808, 11.379], [7.376, 3.233, 5.069], [0.946, 4.693, 7.071], [2.454, 2.172, 15.132], [5.678, 0.137, 10.628], [6.876, 3.673, 8.993], [5.668, 2.308, 6.594], [6.201, 9.37, 11.462], [1.154, 3.529, 10.45], [7.638, 4.477, 6.11], [7.568, 4.659, 10.02], [6.981, 2.11, 9.458], [7.037, 1.801, 5.855], [3.736, 7.984, 8.89], [9.912, 1.676, 15.092], [0.068, 10.323, 9.52], [4.227, 7.091, 6.483], [0.634, 2.072, 6.663], [2.06, 8.692, 6.964], [9.506, 0.737, 13.785], [4.571, 3.434, 11.421], [4.394, 6.098, 10.73], [7.713, 9.682, 11.975], [3.244, 7.442, 13.578], [7.564, 7.011, 13.557], [10.15, 5.696, 7.095], [7.862, 7.976, 14.838], [1.544, 3.213, 7.4], [5.978, 0.838, 9.242], [6.539, 0.26, 5.478], [0.088, 8.867, 8.797], [5.784, 6.479, 8.46], [7.687, 3.846, 7.608], [4.573, 2.698, 7.72], [8.42, 5.832, 12.793], [4.954, 7.176, 9.663], [0.469, 8.68, 7.215], [9.09, 5.178, 5.97], [6.011, 8.087, 10.494], [5.279, 3.87, 8.635], [5.192, 9.257, 12.716], [10.352, 9.984, 6.439], [2.222, 4.719, 10.727], [8.042, 0.105, 13.303], [9.738, 0.863, 8.57], [10.194, 6.198, 15.106], [5.798, 6.813, 6.853], [9.08, 5.244, 10.068], [4.536, 1.378, 8.676], [9.944, 0.983, 6.969], [3.575, 8.362, 7.301], [6.648, 7.84, 19.59], [6.461, 5.6, 6.024], [9.833, 5.268, 16.397], [6.073, 9.755, 6.694], [9.368, 7.589, 15.322], [9.519, 5.755, 8.588], [6.605, 8.215, 6.542], [3.15, 3.108, 7.06], [6.627, 10.364, 8.11], [1.504, 2.949, 8.988], [10.481, 7.232, 6.698], [4.866, 1.225, 21.939], [4.903, 5.234, 18.139], [1.364, 7.946, 23.329], [1.361, 9.2, 21.746], [4.852, 7.841, 17.828], [6.613, 5.362, 22.228], [7.058, 1.371, 13.196], [1.366, 6.475, 21.941], [6.612, 3.987, 23.699], [8.36, 9.202, 21.746], [10.113, 5.363, 22.229], [4.866, 2.694, 23.33], [1.379, 7.605, 18.08], [1.271, 3.58, 19.632], [1.37, 8.858, 19.722], [10.164, 5.068, 20.101], [8.363, 6.478, 21.939], [7.892, 2.746, 17.762], [6.738, 7.838, 16.062], [1.367, 3.949, 21.749], [6.558, 5.098, 20.15], [6.521, 10.335, 20.069], [3.103, 6.387, 18.4], [10.182, 6.32, 18.476], [6.661, 1.132, 18.283], [3.115, 1.547, 23.756], [3.113, 3.988, 23.707], [7.754, 9.523, 14.477], [8.17, 3.747, 19.672], [10.109, 1.548, 23.756], [3.116, 6.798, 23.757], [8.586, 7.669, 18.007], [10.373, 10.3, 19.866], [4.904, 4.164, 16.278], [8.391, 0.124, 18.439], [6.613, 9.238, 23.704], [8.364, 1.23, 21.93], [4.864, 6.477, 21.937], [3.197, 7.788, 19.87], [10.111, 0.112, 22.23], [4.915, 3.853, 19.67], [6.612, 6.796, 23.756], [10.114, 6.798, 23.755], [4.87, 9.201, 21.744], [4.861, 3.95, 21.748], [3.113, 0.112, 22.229], [10.137, 7.755, 19.984], [1.463, 5.031, 18.225], [1.363, 1.225, 21.946], [4.906, 8.966, 19.639], [4.865, 7.946, 23.328], [8.328, 5.238, 18.324], [3.114, 9.239, 23.698], [8.364, 2.696, 23.325], [8.428, 8.971, 19.593], [6.504, 2.529, 19.866], [8.364, 3.954, 21.743], [6.618, 1.545, 23.753], [8.363, 7.947, 23.33], [10.112, 3.99, 23.7], [6.616, 0.11, 22.228], [3.205, 2.696, 19.771], [9.856, 2.608, 19.617], [3.214, 1.297, 18.291], [6.769, 6.643, 17.86], [4.807, 10.377, 18.146], [1.364, 2.698, 23.333], [1.647, 0.222, 9.843], [3.114, 5.36, 22.233], [10.109, 9.239, 23.701], [3.201, 5.197, 20.091], [4.099, 9.463, 15.309], [2.192, 9.946, 12.723], [3.282, 1.721, 13.795], [5.407, 9.339, 16.473], [3.957, 5.988, 15.964], [2.95, 10.346, 19.884], [10.032, 1.145, 18.39], [8.362, 4.092, 16.566], [3.047, 3.665, 15.513], [8.741, 2.918, 15.075], [9.755, 5.564, 13.7], [4.345, 3.03, 13.185], [9.948, 1.018, 16.532], [7.593, 4.469, 12.749], [1.282, 0.554, 11.589], [1.303, 1.875, 18.44], [7.342, 3.042, 13.784], [6.785, 5.046, 16.301], [4.876, 2.628, 17.751], [3.611, 9.198, 13.552], [3.453, 4.85, 13.048], [6.446, 0.261, 16.429], [2.907, 5.957, 14.505]]}, "run_times": ["melt and quench of 2 cells with the learned potential PET-MAD, 64 runs (166 atoms): 3,446 to 5,649 s each on 4 vCPUs (AMD EPYC).", "r²SCAN relaxation, 128 runs (166 atoms): 92 to 744 s each on 16 vCPUs (AMD EPYC, Intel Xeon).", "HSE06 single point, 4 runs (166 atoms): 446 to 1,304 s each on 16 vCPUs (AMD EPYC, Intel Xeon)."]}